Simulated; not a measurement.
{"material": "amorphous Fe₈₅P₁₀Co₅", "nominal_atomic_percent": {"Co": 5.0, "Fe": 85.0, "P": 10.0}, "how_its_cells_were_made": "The learned potential PET-OMat-S 1.0 cooled 4 melts of about 100 atoms (starting temperature 1600 to 1700 K) at 17 to 19 K/ps, with its pressure corrected to DFT's, to 45% of their starting temperature, and then to 300 K in a few ps. VASP, in r²SCAN at one k-point, with collinear spin from a ferromagnetic start, then relaxed each glass's atoms and volume at 0 K. So fast a quench leaves more disorder than a real glass has, and the composition may really crystallise or unmix.", "cell": "Number 2 of 4. One cell's values scatter about the glass's.", "atoms_in_the_cell": {"Co": 5, "Fe": 83, "P": 9}, "structure": {"method": "A learned potential's quench, relaxed in r²SCAN by VASP.", "cubic_cell_side_angstrom": 10.509, "positions_angstrom": {"Co": [[8.61, 9.54, 7.1], [8.95, 2.92, 7.9], [6.59, 7.14, 9.64], [8.61, 4.28, 3.64], [1.07, 6.04, 6.22]], "Fe": [[5.2, 9.54, 1.68], [3.98, 1.47, 0.22], [9.87, 5.27, 7.82], [6.47, 4.97, 2.53], [4.46, 3.4, 2.05], [8.95, 0.1, 9.26], [1.46, 6.21, 1.91], [6.88, 9.27, 8.91], [10.28, 9.88, 4.99], [8.14, 6.4, 0.71], [4.66, 1.09, 2.54], [3.39, 7.83, 1.59], [2.59, 6.62, 4.13], [0.15, 9.83, 0.39], [7.86, 9.07, 0.76], [2.64, 10.19, 1.37], [2.44, 10.43, 9.32], [4.05, 5.65, 1.85], [4.9, 0.44, 8.51], [10.0, 7.76, 1.45], [3.97, 6.51, 9.97], [3.82, 2.46, 4.45], [2.1, 3.93, 0.74], [9.17, 1.24, 1.06], [2.7, 7.93, 8.05], [7.6, 2.6, 5.84], [9.87, 3.71, 5.74], [9.3, 1.69, 4.03], [5.08, 7.79, 7.92], [1.26, 8.77, 2.77], [6.39, 2.72, 0.87], [6.2, 2.56, 3.86], [1.02, 3.36, 7.37], [6.44, 0.57, 10.42], [5.89, 7.29, 1.3], [3.46, 9.96, 6.96], [6.06, 6.53, 5.83], [8.89, 6.0, 5.42], [5.21, 3.78, 6.23], [2.44, 1.98, 2.41], [0.51, 5.03, 4.14], [1.68, 7.96, 10.43], [10.45, 3.42, 9.8], [10.47, 5.74, 10.42], [0.44, 1.27, 8.66], [0.51, 0.6, 2.7], [6.12, 9.42, 6.55], [3.08, 1.94, 6.78], [1.19, 1.56, 0.44], [8.63, 4.02, 0.92], [4.18, 3.94, 10.1], [0.17, 3.22, 2.25], [2.53, 0.27, 4.3], [3.68, 6.06, 6.77], [10.01, 7.76, 6.63], [8.02, 4.83, 9.29], [6.07, 5.06, 0.23], [9.21, 7.98, 9.38], [9.65, 1.19, 6.51], [4.57, 4.99, 4.23], [7.54, 4.73, 6.98], [1.73, 8.53, 5.57], [5.24, 7.41, 3.56], [5.61, 5.38, 8.26], [2.5, 2.53, 9.14], [7.27, 0.95, 7.7], [9.15, 9.58, 2.87], [7.1, 0.59, 2.42], [5.41, 1.33, 6.14], [1.16, 2.3, 4.71], [1.99, 5.24, 8.88], [7.94, 6.94, 3.08], [4.15, 8.09, 5.6], [5.84, 2.81, 8.61], [7.62, 0.25, 5.02], [8.04, 8.3, 5.13], [2.46, 4.21, 3.18], [10.36, 7.41, 4.07], [2.53, 4.26, 5.63], [7.67, 7.18, 7.52], [5.24, 10.18, 4.36], [4.35, 9.03, 9.99], [0.52, 9.42, 8.05]], "P": [[3.43, 8.9, 3.54], [8.02, 2.3, 9.77], [8.01, 2.62, 2.48], [1.36, 0.43, 6.41], [9.74, 5.59, 2.26], [3.66, 3.96, 7.82], [6.84, 4.66, 4.82], [6.92, 8.97, 3.12], [0.65, 7.07, 8.52]]}}, "density": {"method": "The volume that VASP's r²SCAN gave after the learned potential's quench.", "known_error": "Against 31 measured amorphous metals it was 3% high on average, and its root-mean-square error in a change was 9%.", "g_per_cm3": 7.45}}